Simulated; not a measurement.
{"formula": "Ca2Pd2Pt6P", "space_group": "Amm2", "property": "Bader charges", "method": {"name": "r²SCAN, with Bader's analysis of the density", "program": "our DFT code", "known_error": "In our tests on over 100 crystals, our DFT code's and VASP's mean charges of an element differed by 0.01 e in the median, and by about 0.3 e at most, in perchlorates, where our DFT code's match a calculation with all the electrons."}, "notes": ["Sites are numbered by element in the order of the structure's list, and are given only where an element's atoms differ by 0.05 e or more.", "A Bader charge is not an oxidation state: in a salt it's usually smaller, and in an alloy it also counts how the atoms share the space.", "Our own script averages the atoms' charges, and gives any maximum of the density on a bond between two like atoms of a non-metal or metalloid to those atoms.", "Electrons between the atoms, as in an electride, count as an atom's unless the density has a maximum there.", "The values leave out spin–orbit coupling."], "values": {"mean_charges_e": {"Ca": 1.49, "Pd": -0.13, "Pt": -0.49, "P": 0.2}, "charges_of_unlike_sites_e": {"Pt1": -0.44, "Pt2": -0.81, "Pt3": -0.46, "Pt4": -0.38}, "mean_basin_volumes_Å3": {"Ca": 13.1, "Pd": 17.1, "Pt": 20.6, "P": 13.7}}, "structure": {"cell": {"a": 4.249, "b": 17.417, "c": 5.349}, "sites": [["Ca", "4d", 0, 0.1221, 0], ["Pd", "4e", 0.5, 0.1097, 0.5016], ["Pt", "2a", 0, 0, 0.5172], ["Pt", "2b", 0.5, 0, 0.1346], ["Pt", "4d", 0, 0.2027, 0.4979], ["Pt", "4e", 0.5, 0.2478, 0.241], ["P", "2b", 0.5, 0, 0.7256]], "relaxed_in": "r²SCAN", "starting_structure": "a calculated one, made by putting other elements into a structure from the Materials Project or the Crystallography Open Database and relaxing it with the learned potential PET-OMat"}, "ground_state": {"method": "r²SCAN", "program": "our DFT code", "energy_above_hull_meV_per_atom": 42, "magnetic_order": "none"}, "run_times": {"this_property": ["Our DFT code, r²SCAN single point with Bader charges (11 atoms, 432 k-points): 69 s on 4 vCPUs (AMD EPYC)."]}}